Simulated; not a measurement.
{"formula": "SrAg2SnS4", "space_group": "I222", "property": "orbital make-up of the electronic states", "method": {"name": "r²SCAN, with Löwdin's projections of the states", "program": "our DFT code", "known_error": "In our tests on 61 crystals, our DFT code and VASP agreed within 0.05 eV on a centre and 1 point on a share nine times in ten, but another choice of orbitals often changes a share by 10 to 60% of itself, and typically moves a centre by 0.1 eV, or by 0.3 for an early metal's d and 0.7 for a metal's p."}, "notes": ["Our DFT code projects the states on free atoms' orbitals, made orthogonal by Löwdin's method, and our own script averages over energy, so counts and shares are approximate.", "A shell's centre is the mean energy of the middle 80% of its filled states, over all its element's atoms, and its marks are the means around their 10% and 90% points. Its count includes its share of the bonds, so a formally empty shell has one too.", "Energies are from the valence-band top, and states are counted down to −12 eV, or −17 for Sn 5s, Sn 5p and S 3p. A shell may have gaps between its marks, so its centre is a mean and needn't be a level. Weight in a distant band can pull a mark far out, and the centre too.", "The shares of the highest filled and the lowest empty state are means over any states that are degenerate with them. Those within 0.3 eV can differ, since a flatter band nearby can outweigh that state.", "The empty d shell of Sr is projected on for the shares, and not for the counts.", "The d shell of Sr is wide enough to take in part of the neighbours' states, so its weight in the filled states can be too high.", "These states are calculated without spin–orbit coupling, which would split Sn 5p.", "The remaining notes are on the crystal's structure and ground state.", "r²SCAN puts Cu's and Ag's filled d levels too high, so such a compound's gap is typically 0.6 to 1.1 eV too narrow, and can close."], "caution": "Some of these results are doubtful; see the notes after them.", "structure": {"cell": {"a": 6.9, "b": 7.125, "c": 7.824}, "sites": [["Ag", "4i", 0, 0, 0.3083], ["Sr", "2b", 0.5, 0, 0], ["Sn", "2d", 0, 0.5, 0], ["S", "8k", 0.202, 0.306, 0.8227]], "relaxed_in": "r²SCAN", "starting_structure": "a calculated one, made by putting other elements into a structure from the Materials Project or the Crystallography Open Database and relaxing it with the learned potential PET-OMat"}, "values": {"filled_shells": {"Ag 4d": {"electrons_per_atom": 9.8, "centre_eV": -4.27, "lower_mark_eV": -5.5, "upper_mark_eV": -2.6}, "Sn 5s": {"electrons_per_atom": 1.2, "centre_eV": -9.81, "lower_mark_eV": -14.7, "upper_mark_eV": -6.7}, "Sn 5p": {"electrons_per_atom": 2.0, "centre_eV": null, "lower_mark_eV": null, "upper_mark_eV": -3.3}, "S 3p": {"electrons_per_atom": 4.9, "centre_eV": -3.78, "lower_mark_eV": -6.2, "upper_mark_eV": -1.9}}, "shares_within_0.3_eV_of_the_valence_band_top_percent": {"S 3p": 64, "Ag 4d": 29, "Sn 5p": 1, "the rest": 5}, "shares_within_0.3_eV_of_the_conduction_band_bottom_percent": {"S 3p": 27, "Sn 5s": 16, "Ag 4d": 5, "Sr 4d": 2, "the rest": 50}, "shares_of_the_highest_filled_state_percent": {"S 3p": 67, "Ag 4d": 30, "the rest": 3}, "shares_of_the_lowest_empty_state_percent": {"S 3p": 22, "Sn 5s": 14, "Ag 4d": 5, "Sr 4d": 2, "the rest": 57}}, "ground_state": {"method": "r²SCAN", "program": "our DFT code", "energy_above_hull_meV_per_atom": 0, "magnetic_order": "none"}, "notes_on_the_results": {"notes": ["Part of Sn 5p lies far down, among the s bands, which pull its lower mark down to −13.7 eV, and can pull its centre too, which comes out at −7.28 eV, so neither is given as a value.", "The rest of the states lies in shells that aren't named, such as most elements' outer s, or in no orbital, as between the atoms. At the conduction-band bottom it is so large that the named shells are a poor description. Most metals' empty p shells aren't projected on, so their neighbours' counts and shares take in part of that weight."]}, "run_times": {"this_property": ["Our DFT code, r²SCAN single point with density of states, 2 runs (8 atoms, 6×6×6 k-mesh, 11×11×11 k-mesh for the density of states): 24 to 28 s each on 16 vCPUs (AMD EPYC).", "Of these, the runs added for the analysis of the shells (methods run: r²SCAN) used 6.4 vCPU-minutes.", "Of these, the runs added for the analysis of the band edges (methods run: r²SCAN) used 7.5 vCPU-minutes.", "A calculation may also rest on runs that weren't added for it."]}}